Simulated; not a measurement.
{"formula": "SrLaMnN4", "space_group": "P2_1/m", "property": "relaxed structure and formation energy", "method": {"name": "r²SCAN", "program": "dft", "known_error": "On compounds other than oxides and halides in our tests, it missed measured formation enthalpies by 0.06 eV per atom and volumes by 1.6% on average. Its competing phases and elements may have used one too. Put on one zero, their energies agreed within 0.13 meV per atom in nine of ten, but about one magnetic run in fifty ended in another state."}, "notes": ["A learned potential took the relaxation's first steps, and DFT finished it. No distortion of lower symmetry was looked for, except any that an order of spins or orbitals brings, so the crystal may be unstable against one.", "The hull is built from a list of measured and predicted phases of these elements, in the same method. Most of those were relaxed by a learned potential and then loosely by DFT, which in a few left the potential's cell as it was.", "In our tests the cohesive energies of 22 transition metals missed by 0.4 eV per atom on average, and a compound carries its elements' errors in proportion.", "A label such as N1 counts that element's sites, in the structure's order.", "Our list of phases has no other structure of this formula, so none was compared.", "The gap in r²SCAN is typically 20 to 30% too narrow, by our tests."], "structure": {"cell": {"a": 5.777, "b": 5.438, "c": 7.274, "beta": 106.37}, "sites": [["Sr", "2e", 0.2195, 0.25, 0.4404], ["La", "2e", 0.2683, 0.25, 0.9588], ["Mn", "2e", 0.7169, 0.25, 0.7927], ["N", "2e", 0.8702, 0.25, 0.0278], ["N", "2e", 0.9188, 0.25, 0.6643], ["N", "4f", 0.4627, 0.5048, 0.2504]], "relaxed_in": "r²SCAN", "before_relaxation": {"source": "a calculated one from the Alexandria database", "space_group": "P2_1/m", "cell": {"a": 5.831, "b": 5.465, "c": 7.296, "beta": 106}, "sites": [["Sr", "2e", 0.2225, 0.25, 0.4401], ["La", "2e", 0.2669, 0.25, 0.9563], ["Mn", "2e", 0.7196, 0.25, 0.7953], ["N", "2e", 0.8759, 0.25, 0.0305], ["N", "2e", 0.9207, 0.25, 0.6632], ["N", "4f", 0.4616, 0.5029, 0.2457]]}}, "values": {"formation_energy_eV_per_atom": -0.906, "energy_above_hull_meV_per_atom": 71, "cohesive_energy_eV_per_atom": 4.92, "band_gap_eV": 1.4, "gap_is_direct": false, "least_direct_gap_eV": 1.44, "density_g_per_cm3": 5.11, "volume_Å3_per_atom": 15.66, "magnetic_order": "none", "dimensions_of_bonding": 3, "is_polar": false, "nearest_neighbours_Å": {"Mn–N": 1.66, "La–N": 2.49, "Sr–N": 2.63}, "neighbours": {"Sr": "8 N at 2.63 to 3.11 Å", "La": "8 N at 2.49 to 2.84 Å, 4 Mn (1 at 3.07, 1 at 3.15 and 2 at 3.25 Å), 2 Sr at 3.59 and 3.70 Å and 2 La at 3.74 Å [1 more N at 3.37 Å]", "Mn": "4 N (2 at 1.66 and 2 at 1.69 Å), 4 La (1 at 3.07, 1 at 3.15 and 2 at 3.25 Å) and 3 Sr (1 at 3.27 and 2 at 3.28 Å) [MnN₄ tetrahedron, angles 107 to 113°]", "N1": "1 Mn at 1.69 Å, 3 La (1 at 2.49 and 2 at 2.84 Å) and 1 Sr at 3.11 Å", "N2": "1 Mn at 1.69 Å, 1 La at 2.50 Å and 3 Sr (1 at 2.69 and 2 at 2.88 Å)", "N3": "1 Mn at 1.66 Å, 2 La at 2.52 and 2.80 Å and 2 Sr at 2.63 and 2.81 Å"}, "shortest_distances_of_other_pairs_Å": {"Sr–Sr": 3.98}, "lowest_mixture_of_other_formulas": [{"formula": "La2MnN4", "space_group": "Pnma", "share_of_atoms": 0.5, "formation_energy_eV_per_atom": -1.161, "structure_is_from": "Alexandria"}, {"formula": "Sr2MnN3", "space_group": "P-1", "share_of_atoms": 0.429, "formation_energy_eV_per_atom": -0.923, "structure_is_by_analogy": true}, {"formula": "N2", "space_group": "Pa-3", "share_of_atoms": 0.071, "formation_energy_eV_per_atom": -0.016, "structure_is_from": "the Materials Project"}], "energy_above_that_mixture_meV_per_atom": 71}, "notes_on_the_results": {"notes": ["Through its 8 N, Sr shares faces with 2 La, edges with 4 Sr, 2 La and 3 Mn, and corners with 2 Sr, 4 La and 2 Mn. Through its 8 N, La shares faces with 2 Sr, edges with 2 Sr, 4 La and 4 Mn, and corners with 4 Sr and 2 La. Through its 4 N, Mn shares edges with 3 Sr and 4 La, and corners with 2 Sr.", "The formation energy is relative to fcc Sr (ferromagnetic in r²SCAN, unlike the real metal; the moments lower that metal by about 8 meV per Sr atom), double hcp La, antiferromagnetic δ-Mn (lower in r²SCAN than its usual form) and N₂ molecules.", "No moments survive from a start with parallel spins.", "The band gap is indirect, from a point near k = (0.35, 0, 0.25) to a point near k = (0.18, 0, 0). The least direct gap lies at a point near k = (0.22, 0, 0.01). Here k is in the reciprocal axes of the conventional cell."]}, "run_times": {"relaxation_and_ground_state": ["The learned potential PET-OMat, first guess at the structure, which DFT may not use (14 atoms): 7 s on 4 vCPUs (AMD EPYC).", "r²SCAN single point, 2 runs (14 atoms): 19 s (48 k-points, spin-polarised) and 24 s (180 k-points) on 4 vCPUs (AMD EPYC).", "r²SCAN relaxation (14 atoms, 48 k-points, 6 steps): 8 s on 16 vCPUs (AMD EPYC).", "r²SCAN single point with band energies (14 atoms, 48 k-points, bands at 114 k-points): 11 s on 16 vCPUs (AMD EPYC).", "r²SCAN single point with band energies, 2 runs (14 atoms, 48 k-points, bands at 47 k-points): 17 s each on 4 vCPUs (AMD EPYC).", "Together these used 11 vCPU-minutes."]}}